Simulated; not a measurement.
{"formula": "CsRbZnSn", "space_group": "P2_1/m", "property": "elastic stiffness", "method": {"name": "r²SCAN, from the stresses under strains of about 1% with the atoms relaxed, at 0 K", "program": "dft", "known_error": "In our tests of r²SCAN on semiconductors and insulators without moments, the bulk modulus was typically 6% from the measured one (167 crystals), and the shear modulus 4%, mostly too high (57)."}, "notes": ["The constants are the independent ones, in Voigt's notation, with x along a and y in the plane of a and b.", "The first three moduli are a polycrystal's, as Hill's means of Reuss's and Voigt's bounds, and they give the sound speeds and the Debye temperature. The hydrostatic bulk modulus is a single crystal's, in the limit of zero pressure. The minimum conductivity is Cahill's estimate of what vibrations alone would carry in the same solid fully disordered, at high temperature, and isn't the crystal's.", "An elastically stable crystal can still have unstable vibrations.", "The values leave out spin–orbit coupling."], "caution": "Some of these results are doubtful; see the notes after them.", "structure": {"cell": {"a": 6.786, "b": 6.809, "c": 7.674, "beta": 110.26}, "sites": [["Cs", "2e", 0.454, 0.25, 0.8332], ["Rb", "2e", 0.7987, 0.25, 0.5144], ["Zn", "2a", 0, 0, 0], ["Sn", "2e", 0.1976, 0.25, 0.2521]], "relaxed_in": "r²SCAN", "starting_structure": "a calculated one from the Open Quantum Materials Database"}, "values": {"bulk_modulus_GPa": 13.4, "shear_modulus_GPa": 5.9, "young_modulus_GPa": 15.3, "poisson_ratio": 0.31, "elastically_stable": true, "elastic_constants_GPa": {"C11": 22.4, "C12": 6.0, "C13": 11.3, "C22": 20.2, "C23": 13.0, "C33": 18.5, "C44": 14.3, "C55": 6.9, "C66": 4.6, "C15": -3.9, "C25": 3.2, "C35": 1.9, "C46": 2.1}, "density_g_per_cm3": 4.02, "hydrostatic_bulk_modulus_GPa": 13.4, "bulk_modulus_bounds_GPa": [13.4, 13.5], "shear_modulus_bounds_GPa": [4.5, 7.2], "universal_anisotropy_index": 3.0, "bulk_over_shear_modulus": 2.29, "young_moduli_along_x_y_z_GPa": [11.7, 10.5, 7.0], "linear_compressibilities_along_x_y_z_per_TPa": [28.2, 32.3, 14.5], "longitudinal_sound_speed_km_per_s": 2.3, "transverse_sound_speed_km_per_s": 1.21, "mean_sound_speed_km_per_s": 1.35, "debye_temperature_K": 116, "minimum_lattice_thermal_conductivity_W_per_m_K": 0.22}, "ground_state": {"method": "r²SCAN", "program": "dft", "energy_above_hull_meV_per_atom": 0, "magnetic_order": "none"}, "notes_on_the_results": {"notes": ["The crystal is so anisotropic that its polycrystal's shear modulus, and what follows from that, is only a rough guide.", "The remaining notes are on the crystal's structure and ground state.", "At its size, the gap in r²SCAN is typically 20 to 40% too narrow, by our tests, and can be under half the real one."]}, "run_times": {"this_property": ["r²SCAN relaxation in a fixed cell for the elastic constants, 9 runs (8 atoms, 160 k-points): from 9 s (1 step) to 36 s (4 steps) on 16 vCPUs, summing to 3.1 min."]}}